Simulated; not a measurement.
{"property": "migration barrier, by several methods", "host": "GaN", "host_structure": "wurtzite", "defect": "interstitial Zr", "charge": 4, "unpaired_electrons": 0, "definition": "The highest point of the lowest path that was found on which the guest can travel without end in at least one direction, counted from the defect's lowest form (a form is a relaxed local minimum), at a fixed charge and spin. As for diffusion in equilibrium, the path needn't pass through that form, though a guest that starts there has to get out of it first. The guest may take a host atom's site while that atom stays beside it (within 3.3 Å for the lowest form, unless the path has a lower one, and about 4.7 Å on the way, or 0.3 Å more in the larger cell). It leaves out the energy to form the defect, and any trapping at others. That path is r²SCAN's, for travel within the (0 0 1) plane. A rough first look in r²SCAN tried the charges +4, +3 and +2. This one was taken as the lowest of those over part of the gap. It needn't be the stable one at a given Fermi level.", "in_every_method": "The structures are r²SCAN's, in fixed supercells on the host's r²SCAN lattice, and the other methods' values are at those. A method shares the doubts of those that it builds on. There is no zero-point, thermal or spin–orbit term, and the two functionals have no added dispersion term. The values are for supercells with no spin polarisation, and a state with opposite moments on two parts of the defect can be lower. A charged cell has a uniform background, and no correction, which would nearly cancel in a barrier.", "check_against_measurements": "Only the two functionals were set against measurements of anything like this defect. The search can miss a lower form or path, which no later method would mend, and a measured barrier can include trapping or be along a harder direction.", "methods": [{"method": "r²SCAN", "program": "dft", "how": "Plane-wave PAW DFT, on the host's r²SCAN lattice, with the supercell fixed and all atoms free. Forms were relaxed from many starts and joined by climbing-image elastic bands, in r²SCAN at 420 eV, in 96 sites with one mean-value k-point. The search then went on from its low forms and hops in 300 sites with one mean-value k-point. In all it took 163 relaxations and 114 bands in r²SCAN. r²SCAN's barrier is from single points on the deciding structures, at 520 eV with 2×2×2 k-points. Those runs were made earlier, and aren't among the times below.", "known_error": "It missed 10 loosely measured barriers of interstitials, most in nitrides, by 0.43 eV on average (at worst 1.15 too low).", "doubts": ["Some of these results are doubtful; see the notes after them."], "barrier_eV": 1.36, "notes_on_the_results": {"doubts": ["In r²SCAN a form with the displaced host atom further from the guest, or the host further rearranged, lies up to 0.2 eV below the lowest compact form. It isn't the zero here, so the barrier may be too low by that much, or the defect may break up before it travels."]}}, {"method": "HSE06", "program": "dft", "how": "r²SCAN's value, plus the change from r²SCAN to HSE06 in self-consistent single points, in 96 sites at 520 eV with one mean-value k-point.", "known_error": "With its own structures it did about as well as r²SCAN on those.", "barrier_eV": 1.5}, {"method": "RPA+ on r²SCAN's orbitals", "program": "dft", "how": "r²SCAN's value, plus the change from r²SCAN to exact exchange with random-phase correlation and a local short-range correction, evaluated once on r²SCAN's orbitals. That is for the whole cell of 96 sites at 500 eV, without the cores' correlation, at the one k-point (½, ½, 0).", "known_error": "It wasn't checked on this sort of defect, and was no nearer than r²SCAN to other guests' measured barriers. Another k-point moved its change by up to 0.24 eV in a test with a small gap, and by 0.03 or less in four others.", "barrier_eV": 1.54, "each_run_with_its_scf": ["37.7 minutes on 32 vCPUs, with 27 GiB", "33.7 minutes on 32 vCPUs, with 27 GiB"]}, {"method": "RPA+ on HSE06's orbitals", "program": "dft", "how": "HSE06's value, plus the change from HSE06 to exact exchange with random-phase correlation and a local short-range correction, evaluated once on HSE06's orbitals. That is for the whole cell of 96 sites at 500 eV, without the cores' correlation, at the one k-point (½, ½, 0).", "known_error": "It wasn't checked on this sort of defect, and was no nearer than r²SCAN to other guests' measured barriers. Other k-points moved its change by up to 0.05 eV in five hops in Si and Ge.", "barrier_eV": 1.54, "each_run_with_its_scf": ["36.9 minutes on 32 vCPUs, with 34 GiB", "38.0 minutes on 32 vCPUs, with 34 GiB"]}, {"method": "CCSD(T) embedded in RPA+", "program": "dft", "how": "The value in RPA+ on HSE06's orbitals, plus the change when coupled cluster with singles, doubles and perturbative triples replaces it for 82 electrons on and around 1 Zr, 1 Ga and 8 N, in the same cell and at the same k-point. It keeps about 8 to 11 virtual natural orbitals for each occupied one, with an MP2 correction for more. The rest of the crystal stays in RPA+.", "known_error": "It wasn't checked on this sort of defect, and was no nearer than r²SCAN to other guests' measured barriers. A larger region or more virtual orbitals moved it by up to 0.03 eV in five simple closed-shell hops.", "barrier_eV": 1.58, "each_run_with_its_scf_and_rpa": ["122.9 minutes on 60 vCPUs, with 51 GiB", "67.1 minutes on 60 vCPUs, with 51 GiB"]}], "warnings_in_those_runs": {"correlation_precision": "With these settings, the correlated method runs partly below double precision."}, "structures": {"about": "r²SCAN's places in the smaller cell, in Å, of the atoms near the change, at the minimum and then at the saddle, where like atoms are paired by nearness. The saddle needn't lie beside the minimum, so the arrows needn't show a single hop, and an atom's periodic image may be nearer to the guest than the place that is shown. A star marks CCSD(T)'s region.", "unit_cell_ang": [[3.183, 0.0, 0.0], [-1.591, 2.757, 0.0], [0.0, 0.0, 5.183]], "supercell_ang": [[0.0, 0.0, -10.367], [9.549, -5.513, 0.0], [-9.549, -5.513, 0.0]], "atoms": ["Zr* 0.00 0.00 0.00 → 0.58 0.24 -0.55", "Ga* 1.49 0.86 -2.00 → 1.30 2.39 -2.26", "N* 3.06 1.77 -1.74 → 2.88 1.70 -1.62", "N* -0.30 1.61 -1.61 → -0.40 1.77 -1.67", "N* 1.32 0.76 1.23 → 1.35 0.76 1.21", "N* 1.24 -1.06 -1.61 → 1.30 -1.28 -1.65", "N* 1.32 4.39 -1.62 → 1.30 4.26 -1.64", "N* 1.34 0.77 -4.04 → 1.30 0.82 -4.11", "N* -0.23 -1.93 0.92 → -0.20 -1.92 0.91", "N* -1.78 0.77 0.92 → -1.76 0.76 0.91", "Ga 3.12 1.80 -3.73 → 3.09 1.64 -3.73", "Ga -0.38 1.73 -3.68 → -0.46 1.66 -3.82", "Ga 2.92 3.53 -0.97 → 3.08 3.55 -0.85", "Ga -0.35 -2.25 -1.19 → -0.33 -2.25 -1.04", "Ga -2.13 0.82 -1.19 → -2.10 0.76 -1.01", "Ga -0.27 3.51 -0.96 → -0.46 3.63 -0.84", "Ga 1.33 4.44 -3.57 → 1.33 4.53 -3.70", "Ga 1.31 -1.20 -3.68 → 1.32 -1.10 -3.59", "Ga 1.49 -1.18 1.87 → 1.40 -1.16 1.79", "Ga -0.28 1.88 1.87 → -0.29 1.75 1.77", "N -1.85 -1.07 -1.60 → -1.80 -1.07 -1.61", "N -0.28 3.55 -4.18 → -0.28 3.53 -4.20", "N 2.92 3.59 -4.26 → 2.91 3.51 -4.20", "Ga -1.96 -1.13 1.69 → -1.84 -1.09 1.61", "Ga 4.52 0.77 -0.97 → 4.47 0.73 -0.96"]}, "run_times": ["r²SCAN single point, in the DFT code, 2 runs (97 atoms): 11 to 13 s each on 16 vCPUs (AMD EPYC).", "HSE06 single point, in the DFT code, 2 runs (97 atoms): 54 to 57 s each on 16 vCPUs (AMD EPYC).", "RPA+ single point on r²SCAN's orbitals, in the DFT code, 2 runs (97 atoms): 2,023 to 2,262 s each on 32 vCPUs (AMD EPYC).", "RPA+ single point on HSE06's orbitals, in the DFT code, 2 runs (97 atoms): 2,217 to 2,283 s each on 32 vCPUs (AMD EPYC).", "CCSD(T) within RPA+ single point on HSE06's orbitals, in the DFT code, 2 runs (97 atoms): 4,025 to 7,375 s each on 60 vCPUs (AMD EPYC, Intel Xeon)."]}